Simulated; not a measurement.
{"formula": "Rb2OsO2F4", "space_group": "C2/m", "property": "electric field gradients and quadrupole couplings", "method": {"name": "r²SCAN", "program": "dft", "known_error": "These runs use's own PAW data, which differ from the ground state's."}, "notes": ["The gradients are for atoms at rest. Vzz is the tensor's principal value of largest size. A coupling is the size of eQVzz/h, for the isotope's tabulated quadrupole moment Q (Stone, IAEA, INDC(NDS)-0833, 2021).", "Spin–orbit coupling is left out, which can move the gradients at and beside Os. In our tests it moved some heavy elements' by next to nothing, and Bi's in Bi₂Se₃ by over half.", "We haven't compared a gradient at Os with measurement, so the known error doesn't cover it.", "The remaining notes are on the crystal's structure and ground state.", "The gap in r²SCAN is typically 20 to 30% too narrow, by our tests."], "structure": {"cell": {"a": 10.119, "b": 6.112, "c": 4.769, "beta": 90.84}, "sites": [["Rb", "4i", 0.3365, 0, 0.7024], ["Os", "2a", 0, 0, 0], ["O", "4i", 0.1343, 0, 0.2306], ["F", "8j", 0.0844, 0.2401, 0.7875]], "relaxed_in": "r²SCAN", "starting_structure": "a calculated one, made by putting other elements into a structure from the Materials Project or the Crystallography Open Database and relaxing it with the learned potential PET-OMat"}, "values": {"sites": {"Rb": {"Vzz_1e21_V_per_m2": -1.45, "asymmetry": 0.42, "isotope": "87Rb", "quadrupole_coupling_size_MHz": 4.69, "highest_NQR_line_MHz": 2.41}, "Os": {"Vzz_1e21_V_per_m2": -49.5, "asymmetry": 0.04, "Vzz_axis": "towards a neighbouring O", "isotope": "189Os", "quadrupole_coupling_size_MHz": 1030, "highest_NQR_line_MHz": 515}, "O": {"Vzz_1e21_V_per_m2": -7.63, "asymmetry": 0.03, "isotope": "17O", "quadrupole_coupling_size_MHz": 4.72, "highest_NQR_line_MHz": 1.42}, "F": {"Vzz_1e21_V_per_m2": 16.2, "asymmetry": 0.19}}}, "ground_state": {"method": "r²SCAN", "program": "dft", "energy_above_hull_meV_per_atom": 0, "magnetic_order": "none"}, "notes_on_the_results": {"notes": ["By Löwdin's projections in the DFT code, Os's d orbitals hold 5.57 electrons, and dxy + dx²−y² − (dxz + dyz)/2 − dz² is +0.79, with z along the axis of Vzz. These counts move charge from anions to cations, so they compare only between sites with like neighbours, and to about 0.03 electron. A positive imbalance makes Vzz more positive, but uneven p orbitals, which aren't counted, often outweigh it."]}, "run_times": {"this_property": ["r²SCAN single point with electric field gradients (9 atoms, 240 k-points): 11 s on 4 vCPUs (Intel Xeon).", "r²SCAN single point (9 atoms, 240 k-points): 16 s on 4 vCPUs (Intel Xeon).", "Together these used 1.8 vCPU-minutes."]}}